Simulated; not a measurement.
{"formula": "TiCoPtAl", "space_group": "F-43m", "property": "orbital make-up of the electronic states", "method": {"name": "r²SCAN, with Löwdin's projections of the states", "program": "our DFT code", "known_error": "In our tests on 61 crystals, our DFT code and VASP agreed within 0.05 eV on a centre and 1 point on a share nine times in ten, but another choice of orbitals often changes a share by 10 to 60% of itself, and typically moves a centre by 0.1 eV, or by 0.3 for an early metal's d and 0.7 for a metal's p."}, "notes": ["Our DFT code projects the states on free atoms' orbitals, made orthogonal by Löwdin's method, and our own script averages over energy, so counts and shares are approximate.", "A shell's centre is the mean energy of the middle 80% of its filled states, over all its element's atoms, and its marks are the means around their 10% and 90% points. Its count includes its share of the bonds, so a formally empty shell has one too.", "Energies are from the Fermi level, and states are counted down to −12 eV, or −17 for Ti 3d and Al 3p. A shell may have gaps between its marks, so its centre is a mean and needn't be a level. Weight in a distant band can pull a mark far out, and the centre too.", "Densities of states are of both spins, and are converged to about 5%, except beside narrow peaks and in dips. Those at the Fermi level are averaged over about 0.1 eV, so beside a steep edge they take in its tail.", "The rest of the states lies in shells that aren't named, such as most elements' outer s, or in no orbital, as between the atoms. Most metals' empty p shells aren't projected on, so their neighbours' counts and shares take in part of that weight.", "These states are calculated without spin–orbit coupling, which would split Pt 5d.", "The remaining notes are on the crystal's structure and ground state.", "r²SCAN can give a metal moments that are too large, or that the real one lacks, and can choose the wrong order."], "caution": "The crystal's structure or ground state is in some doubt; see the notes after the results.", "values": {"filled_shells": {"Ti 3d": {"electrons_per_atom": 2.9, "centre_eV": -2.74, "lower_mark_eV": -5.9, "upper_mark_eV": -0.5}, "Co 3d": {"electrons_per_atom": 7.8, "centre_eV": -2.54, "lower_mark_eV": -4.5, "upper_mark_eV": -1.3}, "Pt 5d": {"electrons_per_atom": 8.9, "centre_eV": -4.84, "lower_mark_eV": -6.2, "upper_mark_eV": -2.8}, "Al 3p": {"electrons_per_atom": 2.7, "centre_eV": -3.99, "lower_mark_eV": -7.0, "upper_mark_eV": -1.1}}, "states_at_the_fermi_level_per_eV_per_atom": 0.19, "mean_states_per_eV_per_atom_in_ranges_from_the_fermi_level": {"−1.5 to 0 eV": 0.53, "−0.3 to 0 eV": 0.29, "0 to 0.3 eV": 0.15, "0 to 1.5 eV": 0.88}, "shares_at_the_fermi_level_percent": {"Ti 3d": 55, "Co 3d": 13, "Al 3p": 12, "Pt 5d": 12, "the rest": 9}, "states_at_the_fermi_level_per_eV_per_atom_of_its_element": {"Ti 3d": 0.41, "Co 3d": 0.096, "Pt 5d": 0.087, "Al 3p": 0.087}}, "structure": {"cell": {"a": 6.067}, "sites": [["Ti", "4a", 0, 0, 0], ["Co", "4c", 0.25, 0.25, 0.25], ["Pt", "4d", 0.75, 0.75, 0.75], ["Al", "4b", 0.5, 0.5, 0.5]], "relaxed_in": "r²SCAN", "starting_structure": "a calculated one from the Open Quantum Materials Database"}, "ground_state": {"method": "r²SCAN", "program": "our DFT code", "energy_above_hull_meV_per_atom": 0, "magnetic_order": "ferromagnetic", "kind_of_order_is_decided_in_this_method": false}, "notes_on_the_results": {"notes": ["Within 1.5 eV of the Fermi level the density of states, per eV and atom and averaged over about 0.1 eV, is highest (1.89) at +1.20 eV. Within 1.5 eV of the Fermi level it is lowest (0.14) at +0.15 eV.", "The remaining notes are on the crystal's structure and ground state.", "The magnetic order is undecided, since the lowest states are too close to rank with confidence.", "The gap depends on the order: in r²SCAN and on the same k-points, another state, with opposed spins and no net moment, has a gap of 0.21 eV."]}, "run_times": {"this_property": ["Our DFT code, r²SCAN single point with density of states (4 atoms, 10×10×10 k-mesh, 19×19×19 k-mesh for the density of states, spin-polarised): 48 s on 4 vCPUs (Intel Xeon)."]}}